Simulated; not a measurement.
{"formula": "MgHfN2", "space_group": "I4_1/amd", "property": "point defect", "of": {"defect": "Al on Hf's site"}, "method": {"name": "HSE06 supercell at one k-point, with the atoms held where r²SCAN left them after a search in PBEsol, and corrected for its size", "program": "VASP 6.6.1, with our DFT code for the band gap and the permittivities, and pydefect 0.10.1 for the correction", "known_error": "Only two deep acceptors' levels were checked, which were 0.06 and 0.13 eV deeper than measured."}, "notes": ["Charges from +1 to −1 were calculated, in a supercell of 80 atoms whose images lie 9.9 Å apart. There, at one mean-value k-point, away from Γ, VASP relaxed seven defect structures with PBEsol, and then, with r²SCAN, the best at each charge that the defect held. A relaxation stops, often at its first step in the second functional, once it is predicted to gain under 4 meV more in the first or 8 meV in the second, and that gain is counted. One that runs out of steps may have up to 50 meV left. The size correction (after Kumagai and Oba) uses a static permittivity of 38 to 46 by axis.", "Only the nearest neighbours are listed, so longer bonds may be left out.", "A shallow level's depth isn't the hybrid's own, since the model takes its mass and permittivity from the study in r²SCAN.", "The remaining notes are on the crystal's structure and ground state.", "The gap in r²SCAN is typically 20 to 30% too narrow, by our tests."], "caution": "Some of these results are doubtful; see the notes after them.", "values": {"host_band_gap_eV": 1.78, "stable_charges": [0, -1], "transition_levels": [{"charges": "0/-1", "above_valence_band_eV": 0.0, "below_conduction_band_eV": 1.78, "kind": "shallow acceptor"}]}, "structure": {"origin_choice": 2, "cell": {"a": 4.418, "c": 9.142}, "sites": [["Mg", "4a", 0, 0.75, 0.125], ["Hf", "4b", 0, 0.25, 0.375], ["N", "8e", 0, 0.25, 0.1353]], "relaxed_in": "r²SCAN", "starting_structure": "a calculated one from the Open Quantum Materials Database"}, "ground_state": {"method": "r²SCAN", "program": "our DFT code", "energy_above_hull_meV_per_atom": 0, "magnetic_order": "none"}, "notes_on_the_results": {"notes": ["VASP then ran HSE06 on two of the defect's structures and on the perfect cell, with the atoms held. Those are the states that were stable in r²SCAN or might become so, and the hybrid hasn't tested any other charge. The valence-band top is the perfect cell's highest level, moved by r²SCAN's step from its k-point to the true top, and the gap of 1.8 eV is HSE06's by our DFT code. These values leave out spin–orbit coupling, which narrows the ground state's gap by 0.06 eV.", "As the Fermi level rises through the gap, the defect's charge goes from 0 to −1. (0/−1) is shallow: no deeper state of its hole was found, and a hydrogen-like model with a calculated band mass of 0.66 free-electron masses binds it by under 0.01 eV. No positive state was found to be stable in the gap.", "Counting from the valence-band top, the study from r²SCAN's energies, in the same gap, has (0/−1) shallow, under 0.01 eV from the valence-band top by a hydrogen-like model.", "At a charge of −1, it has 6 N at 2.09 to 2.20 Å, where Hf had 6 N at 2.20 Å.", "In HSE06 some of the charge is in a band at a charge of 0, so that state is left out.", "These further numbers aren't settled. A state at a charge of 0 isn't counted, since some of the charge is in a band. If it is counted, then by HSE06's own states, at 0 and −1, (0/−1) lies 0.02 eV inside the valence band. The energy of so spread a hole depends on the cell. At its one k-point, the perfect crystal's highest filled level lies 0.27 eV below the valence-band top, and the hole gains up to 0.15 eV by exchange with itself."]}, "run_times": {"this_property": ["Our DFT code, r²SCAN single point (8 atoms, 5×5×5 k-mesh): 7 s on 4 vCPUs (AMD EPYC).", "Our DFT code, HSE06 single point (8 atoms, 6×6×6 k-mesh): 21 s on 16 vCPUs (AMD EPYC).", "Our DFT code, r²SCAN single point with band energies (8 atoms, 245 k-points, bands at 4 k-points): 7 s on 4 vCPUs (AMD EPYC).", "Our DFT code, r²SCAN DFPT Γ-point phonons, permittivity and Born charges with their ground state (8 atoms, 245 k-points, further k-points of its own for the field's response): 14 s on 16 vCPUs (AMD EPYC).", "pydefect, finite-size charge corrections, 9 runs: 2 s each on 4 vCPUs, summing to 18 s.", "Its runs, timed or not, include those on the perfect crystal, and the semilocal search for the defect's structures."]}}